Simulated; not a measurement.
{"formula": "Ti5Mo", "space_group": "P-1", "property": "optical response and colour of a metal", "method": {"name": "r²SCAN", "program": "dft", "known_error": "In our tests on 21 metals, its reflectance near 633 nm missed the measured one by 4 percentage points in the median, but by 19 to 28 in copper, TiN and AuAl₂, and in an earlier test by 38 in VN."}, "notes": ["The spectrum is that of independent particles, without local fields or spin–orbit coupling. The free electrons' damping isn't calculated, but taken as 0.1 eV. The transitions between bands are smeared by 0.1 eV, and their lifetimes, which would smooth peaks and dips, are left out.", "A reflectance is a flat surface's at normal incidence, and the colour is that of its mirror reflection in daylight. They and ε are means over polarisations. The film is free-standing and has that mean ε, and the sunlight is AM1.5G. The sphere is far smaller than the wavelength, and a value for a range is a mean over photon energy. The dip is the lowest clear local minimum from 390 to 750 nm, and its place is only rough.", "The lowest plasmon is taken as the first energy at which ε₁ rises through zero with an ε₂ under 2, or under 5 if that zero is sharp. The strongest peak of energy loss can lie far higher. Over 8 eV ε₁ often grazes zero, so the plasmon can be many eV wide, and another zero could have counted. Its energy hasn't been tested against measurement."], "structure": {"cell": {"a": 2.871, "b": 5.424, "c": 6.93, "alpha": 77.25, "beta": 78.62, "gamma": 75.79}, "sites": [["Ti", "1a", 0, 0, 0], ["Ti", "2i", 0.2229, 0.1866, 0.3295], ["Ti", "2i", 0.4641, 0.3356, 0.6791], ["Mo", "1e", 0.5, 0.5, 0]], "relaxed_in": "r²SCAN", "starting_structure": "a calculated one from the Alexandria database"}, "values": {"unscreened_plasma_energy_of_free_electrons_eV": 3.16, "least_unscreened_plasma_energy_over_polarisations_eV": 2.5, "polarisation_of_plasmon_and_onset": "in the direction in which the crystal conducts best", "lowest_plasmon_eV": 10.25, "interband_onset_eV": null, "reflectance_percent": {"450 nm": 53, "550 nm": 55, "633 nm": 57, "650 nm": 58}, "permittivity_at_633_nm": {"ε1": -1.1, "ε2": 24}, "dip_in_reflectance": {"wavelength_nm": 450, "reflectance_percent": 53}, "interband_ε2": {"0.5 eV": 85, "0.75 eV": 60, "1 eV": 48, "1.25 eV": 38, "1.5 eV": 33, "2 eV": 23, "3 eV": 20, "5 eV": 8.0}, "plasmonic_quality_−ε1/ε2_at_633_nm": 0.05, "colour_CIELAB": {"L*": 79, "a*": 1, "b*": 2, "C*": 2}, "sunlight_absorbed_by_an_opaque_piece_percent": 39, "daylight_through_a_10_nm_film_percent": 20, "width_of_hyperbolic_range_eV": 0.0, "absorption_of_a_small_sphere_in_water_um2_per_um3": {"400 to 700 nm": 12, "700 to 1350 nm": 4.1}, "mean_interband_ε2_from_800_to_2500_nm": 50}, "ground_state": {"method": "r²SCAN", "program": "dft", "energy_above_hull_meV_per_atom": 33, "magnetic_order": "none"}, "notes_on_the_results": {"notes": ["The free electrons' plasma energy is 3.16 eV (3.6 nearly perpendicular to the bc plane, 3.2 at 7° from b and 2.5 nearly perpendicular to the ab plane). The plasmon is given for light polarised in the direction in which the crystal conducts best. That polarisation's ε₁ first rises through zero at 1.43 eV, but with an ε₂ of 29 that is too damped to count as a plasmon. The lowest zero that is sharp, or has little loss, is the plasmon at 10.25 eV.", "Up to 8 eV, the mean ε₂ of the transitions between bands has a local peak of 4.8 at 7.2 eV. For light polarised in the direction in which the crystal conducts best, the ε₂ of the transitions between bands is already over 1 at 0.3 eV, the lowest energy that is looked at, so no onset is given. A clear window, in which it stays under 1 just above the plasmon, is looked for only where the plasmon lies under 5 eV.", "At 633 nm, by axis, ε is −3.4 + 23i at 33° from c, −0.76 + 24i at 51° from b and 0.86 + 25i at 39° from b. Depending on the polarisation, the reflectance runs from 55 to 59%, a contrast of 3 points by the unrounded values.", "The absorption of a small sphere of it in water has no strong, clear peak between 0.5 and 5 eV, but rises to 46 μm² per μm³ by 5 eV. The sphere's plasmon needs ε₁ near −3.5 and a small ε₂.", "From 0.37 eV to 3.30 eV, ε₁ is negative for one polarisation and positive for another. But to count as hyperbolic it has to be larger in size than ε₂ in both, and no such range is 0.05 eV wide. Within that stretch it comes nearest at 1.68 eV, where ε is −8.0 + 30i nearly perpendicular to the ab plane and 3.3 + 29i at 35° from b."]}, "run_times": {"this_property": ["r²SCAN single point with independent-particle optics (6 atoms, 624 k-points, 61 empty bands): 6.8 min on 16 vCPUs (AMD EPYC)."]}}